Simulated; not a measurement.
{"formula": "Zr6PdTe2", "space_group": "P-62m", "property": "electric field gradients and quadrupole couplings", "method": {"name": "r²SCAN", "program": "our DFT code", "known_error": "In our tests on 74 crystals, 83 quadrupole couplings of various elements lay typically 10% from the measured ones, and within 25% four times in five, though small ones can be far off."}, "notes": ["The gradients are for atoms at rest. Vzz is the tensor's principal value of largest size. A coupling is the size of eQVzz/h, for the isotope's tabulated quadrupole moment Q (Stone, IAEA, INDC(NDS)-0833, 2021). A site's number counts its element's sites in the structure's order.", "Spin–orbit coupling is left out, which can move the gradients at and beside Te. In our tests it moved some heavy elements' by next to nothing, and Bi's in Bi₂Se₃ by over half.", "The gradient at Pd is what is left of large parts that cancel. In our repeats of gradients over 0.3 × 10²¹ V/m² that passed our other checks, our DFT code's and VASP's sizes differed by over a quarter at 3 of 36 sites of Pd and 12 of 55 of Pt."], "caution": "Some of these results are doubtful; see the notes after them.", "structure": {"cell": {"a": 7.775, "c": 3.764}, "sites": [["Zr", "3f", 0.4112, 0, 0], ["Zr", "3g", 0.7518, 0, 0.5], ["Pd", "1a", 0, 0, 0], ["Te", "2d", "1/3", "2/3", 0.5]], "relaxed_in": "r²SCAN", "starting_structure": "a calculated one from the Alexandria database"}, "values": {"sites": {"Zr1": {"Vzz_1e21_V_per_m2": -8.91, "asymmetry": 0.62, "isotope": "91Zr", "quadrupole_coupling_size_MHz": 37.9, "highest_NQR_line_MHz": 10.7}, "Zr2": {"Vzz_1e21_V_per_m2": -5.54, "asymmetry": 0.72, "isotope": "91Zr", "quadrupole_coupling_size_MHz": 23.6, "highest_NQR_line_MHz": 6.53}, "Pd": {"Vzz_1e21_V_per_m2": 7.74, "asymmetry": 0.0, "Vzz_axis": "along c", "isotope": "105Pd", "quadrupole_coupling_size_MHz": 124, "highest_NQR_line_MHz": 37.1}, "Te": {"Vzz_1e21_V_per_m2": -4.14, "asymmetry": 0.0}}}, "ground_state": {"method": "r²SCAN", "program": "our DFT code", "energy_above_hull_meV_per_atom": 0, "magnetic_order": "none"}, "notes_on_the_results": {"notes": ["By Löwdin's projections, Pd's d orbitals hold 9.07 electrons, and dxy + dx²−y² − (dxz + dyz)/2 − dz² is +0.06, with z along the axis of Vzz. These counts move charge from anions to cations, so they compare only between sites with like neighbours, and to about 0.03 electron. A positive imbalance makes Vzz more positive, but uneven p orbitals, which aren't counted, often outweigh it.", "At Zr1, Zr2 and Te, a coarser mesh of k-points may change the gradient by up to a quarter, or by 0.04 × 10²¹ V/m² where it is small."]}, "run_times": {"this_property": ["Our DFT code, r²SCAN single point with electric field gradients (9 atoms, 2,662 k-points): 40 s on 16 vCPUs (Intel Xeon).", "Our DFT code, r²SCAN single point with electric field gradients (9 atoms, 1,088 k-points): 39 s on 4 vCPUs (AMD EPYC).", "Our DFT code, r²SCAN single point (9 atoms, 637 k-points): 38 s on 4 vCPUs (AMD EPYC).", "Together these used 16 vCPU-minutes."]}}